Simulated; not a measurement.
{"formula": "ThTcAsN", "space_group": "P4/nmm", "property": "relaxed structure and formation energy", "method": {"name": "r²SCAN", "program": "our DFT code", "known_error": "On compounds other than oxides and halides in our tests, it missed measured formation enthalpies by 0.06 eV per atom and volumes by 1.6% on average. Its competing phases and elements may have used any of our builds. Put on one zero, their energies agreed within 0.13 meV per atom in nine of ten, but about one magnetic run in fifty ended in another state."}, "notes": ["A learned potential took the relaxation's first steps, and DFT finished it. No distortion of lower symmetry was looked for, except any that an order of spins or orbitals brings, so the crystal may be unstable against one.", "The values with spin–orbit coupling rest on a further run, with no atom moved and the spins started along c. All the others leave it out. In our tests on ThN and ThTe, the coupling raised the formation energy by 0.01 eV per atom in our DFT code, but by 0.06 and 0.03 in VASP.", "The hull is built from a list of measured and predicted phases of these elements, in the same method. Most of those were relaxed by a learned potential and then loosely by DFT, which in a few left the potential's cell as it was.", "In our tests the cohesive energies of 22 transition metals missed by 0.4 eV per atom on average, and a compound carries its elements' errors in proportion.", "In our tests the cohesive energies of Th to Cm missed by up to 1 eV per atom.", "The density takes Tc's mass number as 98.", "The states at the Fermi level are averaged over about 0.1 eV.", "The formation energy is relative to fcc Th, hcp Tc, black As (not its usual form) and N₂ molecules.", "Our list of phases has no other structure of this formula, so none was compared.", "r²SCAN can give a metal moments that are too large, or that the real one lacks, and can choose the wrong order."], "caution": "Some of these results are doubtful; see the notes after them.", "structure": {"origin_choice": 2, "cell": {"a": 4.05, "c": 8.948}, "sites": [["Th", "2c", 0.25, 0.25, 0.3698], ["Tc", "2a", 0.75, 0.25, 0], ["As", "2c", 0.25, 0.25, 0.835], ["N", "2b", 0.75, 0.25, 0.5]], "relaxed_in": "r²SCAN", "before_relaxation": {"source": "a calculated one from the Alexandria database", "space_group": "P4/nmm", "origin_choice": 2, "cell": {"a": 4.073, "c": 8.859}, "sites": [["Th", "2c", 0.25, 0.25, 0.3689], ["Tc", "2a", 0.75, 0.25, 0], ["As", "2c", 0.25, 0.25, 0.8338], ["N", "2b", 0.75, 0.25, 0.5]]}}, "values": {"formation_energy_eV_per_atom": -1.228, "energy_above_hull_meV_per_atom": 0, "cohesive_energy_eV_per_atom": 6.19, "band_gap_eV": 0.0, "states_at_fermi_level_per_eV_per_atom": 0.29, "unenhanced_sommerfeld_coefficient_mJ_per_K2_per_mol_of_atoms": 0.69, "density_g_per_cm3": 9.48, "volume_Å3_per_atom": 18.34, "magnetic_order": "ferromagnetic", "kind_of_order_is_decided_in_this_method": false, "net_moment_μB_per_formula_unit": 0.8, "formation_energy_with_spin_orbit_eV_per_atom": -1.226, "band_gap_with_spin_orbit_eV": 0.0, "states_at_fermi_level_with_spin_orbit_per_eV_per_atom": 0.3, "dimensions_of_bonding": 3, "is_polar": false, "nearest_neighbours_Å": {"Th–N": 2.34, "Tc–As": 2.51}, "neighbours": {"Th": "4 N at 2.34 Å, 4 As at 3.40 Å and 4 Th at 3.69 Å", "Tc": "4 As at 2.51 Å and 4 Tc at 2.86 Å [TcAs₄ tetrahedron]", "As": "4 Tc at 2.51 Å and 4 Th at 3.40 Å", "N": "4 Th at 2.34 Å"}, "shortest_distances_of_other_pairs_Å": {"Th–Tc": 3.88}, "lowest_mixture_of_other_formulas": [{"formula": "Th2AsN2", "space_group": "C2/m", "share_of_atoms": 0.625, "formation_energy_eV_per_atom": -1.751, "structure_is_from": "our own calculations"}, {"formula": "Tc3As4", "space_group": "C2/m", "share_of_atoms": 0.219, "formation_energy_eV_per_atom": -0.327, "structure_is_from": "our own calculations"}, {"formula": "Tc", "share_of_atoms": 0.156}], "energy_above_that_mixture_meV_per_atom": -62}, "notes_on_the_results": {"notes": ["Another state ties with parallel spins, which are shown by convention.", "Through its 4 As and 4 N, Th shares faces with 4 Th, edges with 4 Th and 4 Tc, and corners with 4 Th and 8 Tc. Through its 4 As, Tc shares edges with 4 Th and 4 Tc, and corners with 8 Th and 4 Tc (Tc–As–Tc 108°).", "Technetium and thorium have no stable isotopes, so this crystal is radioactive.", "The magnetic order is undecided, since the lowest states are too close to rank with confidence.", "Its electrons could fill whole bands, but these overlap the next by at least 1.45 eV."]}, "run_times": {"relaxation_and_ground_state": ["The learned potential PET-MAD, first guess at the structure, which DFT may not use (8 atoms): 18 s on 4 vCPUs (AMD EPYC).", "Our DFT code, r²SCAN single point, 8 runs: from 9 s (8 atoms, 216 k-points, light settings) to 37 s (16 atoms, 128 k-points, spin-polarised, light settings) on 4 vCPUs (Intel Xeon), summing to 2.8 min.", "Our DFT code, r²SCAN single point, 7 runs (spin-polarised): from 16 s (16 atoms, 288 k-points) to 69 s (16 atoms, 108 k-points, light settings) on 16 vCPUs, summing to 4.0 min.", "Our DFT code, r²SCAN relaxation, 3 runs (spin-polarised): from 9 s (8 atoms, 294 k-points, 2 steps) to 37 s (8 atoms, 294 k-points, 9 steps) on 16 vCPUs (Intel Xeon), summing to 69 s.", "Our DFT code, r²SCAN single point (8 atoms, 216 k-points, spin-polarised, light settings): 88 s on 4 vCPUs (Intel Xeon).", "Our DFT code, r²SCAN single point with band energies (8 atoms, 576 k-points, bands at 148 k-points, spin-polarised): 28 s on 16 vCPUs (Intel Xeon).", "Our DFT code, r²SCAN single point with density of states (8 atoms, 128 k-points, 1,024-point k-mesh for the density of states, spin-polarised): 11 s on 16 vCPUs (Intel Xeon).", "Our DFT code, r²SCAN+SOC single point with density of states (8 atoms, 128 k-points, 1,024-point k-mesh for the density of states): 35 s on 16 vCPUs (Intel Xeon).", "Together these used 2.0 vCPU-hours."]}}